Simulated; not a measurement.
{"formula": "CaZn10Al2", "space_group": "Fmmm", "property": "optical response and colour of a metal", "method": {"name": "r²SCAN", "program": "dft", "known_error": "In our tests on 21 metals, its reflectance near 633 nm missed the measured one by 4 percentage points in the median, but by 19 to 28 in copper, TiN and AuAl₂, and in an earlier test by 38 in VN."}, "notes": ["The spectrum is that of independent particles, without local fields or spin–orbit coupling. The free electrons' damping isn't calculated, but taken as 0.1 eV. The transitions between bands are smeared by 0.1 eV, and their lifetimes, which would smooth peaks and dips, are left out.", "A reflectance is a flat surface's at normal incidence, and the colour is that of its mirror reflection in daylight. They and ε are means over polarisations. The film is free-standing and has that mean ε, and the sunlight is AM1.5G. The sphere is far smaller than the wavelength, and a value for a range is a mean over photon energy.", "The lowest plasmon is taken as the first energy at which ε₁ rises through zero with an ε₂ under 2, or under 5 if that zero is sharp. The strongest peak of energy loss can lie far higher. Over 8 eV ε₁ often grazes zero, so the plasmon can be many eV wide, and another zero could have counted. Its energy hasn't been tested against measurement."], "structure": {"cell": {"a": 5.3, "b": 12.409, "c": 12.443}, "sites": [["Ca", "4a", 0, 0, 0], ["Zn", "8e", 0.25, 0.25, 0], ["Zn", "16m", 0, 0.1124, 0.391], ["Zn", "16m", 0, 0.1779, 0.1768], ["Al", "8d", 0.25, 0, 0.25]], "relaxed_in": "r²SCAN", "starting_structure": "a calculated one from the Alexandria database"}, "values": {"unscreened_plasma_energy_of_free_electrons_eV": 5.48, "least_unscreened_plasma_energy_over_polarisations_eV": 4.9, "polarisation_of_plasmon_and_onset": "along a", "lowest_plasmon_eV": 12.47, "interband_onset_eV": null, "reflectance_percent": {"450 nm": 76, "550 nm": 76, "633 nm": 75, "650 nm": 74}, "permittivity_at_633_nm": {"ε1": -22, "ε2": 40}, "interband_ε2": {"0.5 eV": 91, "0.75 eV": 84, "1 eV": 76, "1.25 eV": 67, "1.5 eV": 54, "2 eV": 38, "3 eV": 13, "5 eV": 3.3}, "plasmonic_quality_−ε1/ε2_at_633_nm": 0.56, "colour_CIELAB": {"L*": 90, "a*": -1, "b*": -1, "C*": 1}, "sunlight_absorbed_by_an_opaque_piece_percent": 25, "daylight_through_a_10_nm_film_percent": 10, "width_of_hyperbolic_range_eV": 0.0, "absorption_of_a_small_sphere_in_water_um2_per_um3": {"400 to 700 nm": 7.0, "700 to 1350 nm": 2.3}, "mean_interband_ε2_from_800_to_2500_nm": 74}, "ground_state": {"method": "r²SCAN", "program": "dft", "energy_above_hull_meV_per_atom": 50, "magnetic_order": "none"}, "notes_on_the_results": {"notes": ["The free electrons' plasma energy is 5.48 eV (6.4 along a, 5.0 along b and 4.9 along c). The plasmon is given for light polarised along a, where the crystal conducts best. With the transitions between bands, the lowest plasmon lies at 12.47 eV, where that polarisation's ε₁ rises through zero and ε₂, with the free electrons' part, is 0.62.", "For light polarised along a, the ε₂ of the transitions between bands is already over 1 at 0.3 eV, the lowest energy that is looked at, so no onset is given. A clear window, in which it stays under 1 just above the plasmon, is looked for only where the plasmon lies under 5 eV.", "At 633 nm, depending on the polarisation, it reflects 80% along a, 74% along b and 71% along c, a contrast of 9 points.", "The absorption of a small sphere of it in water has no strong, clear peak between 0.5 and 5 eV, but rises to 82 μm² per μm³ by 5 eV. The sphere's plasmon needs ε₁ near −3.5 and a small ε₂.", "From 0.81 eV to 1.04 eV, ε₁ is negative for one polarisation and positive for another, and that is the widest of several such stretches. But to count as hyperbolic it has to be larger in size than ε₂ in both, and no such range is 0.05 eV wide. Within that stretch it comes nearest at 0.92 eV, where ε is −21 + 72i along a, −9.0 + 88i along b and 7.3 + 74i along c."]}, "run_times": {"this_property": ["r²SCAN single point with independent-particle optics (13 atoms, 375 k-points, 137 bands, k·p interpolation between the k-points): 2.3 min on 4 vCPUs (AMD EPYC)."]}}